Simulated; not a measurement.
{"series": "A metal's adatom takes a ligand from the terrace and desorbs (the metal and its face: Ru on Ru(10-10); the element that it takes: F; the atoms of that element that it already has: 0; the atoms of that element on the cell's terrace: 9)", "what_changes": "its other ligands, which are O atoms", "about": "These values are gathered from the members' own records, and the series may have further members that aren't given here. A pair of members is compared in the methods that have both. The methods disagree on it if two put it in opposite orders, each by more than any stated margin, and it's otherwise too close to tell if one is within that margin. Signs are counted likewise. A percentage is null where the mean size is within the margin. Agreement between methods doesn't show that they're right.", "quantities": [{"quantity": "the barrier to the ligand's uptake, from the lowest earlier minimum, in eV"}, {"quantity": "the reaction energy of the ligand's uptake, to the lowest adsorbed product found, in eV", "methods_and_checks": [{"for": ["1", "2"], "about": "Plane-wave PAW DFT on slabs in the DFT code, with no zero-point terms. A learned potential proposed the structures, r²SCAN+rVV10 converged them, and any other method is a single point on those. This sort of step hasn't been checked against measurements. In a related check of 14 measured bonds of H, O, Cl and I atoms to metals, r²SCAN+rVV10 overbound by a mean 12% (28% in the four with a halogen), where RPBE erred by 5%. RPBE has no dispersion term, so can put a state that dispersion binds, as it does a large adsorbed molecule, far too high. The methods' agreement is therefore also counted without it."}, {"for": ["3"], "about": "Plane-wave PAW DFT on slabs in the DFT code, with no zero-point terms. A learned potential proposed the structures, r²SCAN+rVV10 converged them, and any other method is a single point on those. This sort of step hasn't been checked against measurements. In a related check of 14 measured bonds of H, O, Cl and I atoms to metals, r²SCAN+rVV10 overbound by a mean 12% (28% in the four with a halogen), where RPBE erred by 5%. The methods' agreement is therefore also counted without them."}]}, {"quantity": "the desorption energy of the lowest adsorbed product found, in eV", "methods_and_checks": [{"for": ["1", "2"], "about": "Plane-wave PAW DFT on slabs in the DFT code, with no zero-point terms. A learned potential proposed the structures, r²SCAN+rVV10 converged them, and any other method is a single point on those. This sort of step hasn't been checked against measurements. In a related check of 14 measured bonds of H, O, Cl and I atoms to metals, r²SCAN+rVV10 overbound by a mean 12% (28% in the four with a halogen), where RPBE erred by 5%. RPBE has no dispersion term, so can put a state that dispersion binds, as it does a large adsorbed molecule, far too high. The methods' agreement is therefore also counted without it."}, {"for": ["3"], "about": "Plane-wave PAW DFT on slabs in the DFT code, with no zero-point terms. A learned potential proposed the structures, r²SCAN+rVV10 converged them, and any other method is a single point on those. This sort of step hasn't been checked against measurements. In a related check of 14 measured bonds of H, O, Cl and I atoms to metals, r²SCAN+rVV10 overbound by a mean 12% (28% in the four with a halogen), where RPBE erred by 5%. The methods' agreement is therefore also counted without them."}], "agreement": {"margin": 0.03, "all methods but RPBE": {"on_each_pair's_order": {"agree": 2, "disagree": 1}}, "all methods": {"on_each_pair's_order": {"agree": 1, "disagree": 2}}, "rev-vdW-DF2 against r²SCAN+rVV10": {"on_each_pair's_order": {"agree": 2, "disagree": 1}, "mean_difference": -0.507, "mean_absolute_difference_as_percent_of_the_mean_size": 9.3}, "RPBE against r²SCAN+rVV10": {"on_each_pair's_order": {"agree": 1, "disagree": 2}, "mean_difference": -2.45, "mean_absolute_difference_as_percent_of_the_mean_size": 45.1}}}, {"quantity": "the reaction energy, to the product in the gas, in eV", "methods_and_checks": [{"for": ["1", "2"], "about": "Plane-wave PAW DFT on slabs in the DFT code, with no zero-point terms. A learned potential proposed the structures, r²SCAN+rVV10 converged them, and any other method is a single point on those. This sort of step hasn't been checked against measurements. In a related check of 14 measured bonds of H, O, Cl and I atoms to metals, r²SCAN+rVV10 overbound by a mean 12% (28% in the four with a halogen), where RPBE erred by 5%. RPBE has no dispersion term, so can put a state that dispersion binds, as it does a large adsorbed molecule, far too high. The methods' agreement is therefore also counted without it."}, {"for": ["3"], "about": "Plane-wave PAW DFT on slabs in the DFT code, with no zero-point terms. A learned potential proposed the structures, r²SCAN+rVV10 converged them, and any other method is a single point on those. This sort of step hasn't been checked against measurements. In a related check of 14 measured bonds of H, O, Cl and I atoms to metals, r²SCAN+rVV10 overbound by a mean 12% (28% in the four with a halogen), where RPBE erred by 5%. The methods' agreement is therefore also counted without them."}]}]}